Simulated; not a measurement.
{"formula": "AuTi4S8", "space_group": "F-43m", "property": "Mössbauer parameters", "of": {"nucleus": "197Au"}, "method": {"name": "r²SCAN", "program": "dft", "known_error": "In our tests on ten salts, and no alloy, its splittings missed the measured ones by 0.4 mm/s on average, and by as much where they were small."}, "notes": ["The parameters are for atoms at rest. They are calculated with harder PAW data than usual. Velocities are for the γ ray of 77.3 keV.", "The values leave out spin–orbit coupling."], "structure": {"cell": {"a": 10.104}, "sites": [["Au", "4a", 0, 0, 0], ["Ti", "16e", 0.3795, 0.3795, 0.3795], ["S", "16e", 0.1363, 0.1363, 0.1363], ["S", "16e", 0.6193, 0.6193, 0.6193]], "relaxed_in": "r²SCAN", "starting_structure": "a calculated one from the Alexandria database"}, "values": {"sites": {"Au": {"isomer_shift_mm_per_s": null, "quadrupole_splitting_mm_per_s": 0}}}, "ground_state": {"method": "r²SCAN", "program": "dft", "energy_above_hull_meV_per_atom": 54, "magnetic_order": "none"}, "notes_on_the_results": {"notes": ["At Au the isomer shift comes out as −1.10 mm/s.", "By Löwdin's projections, Au's d orbitals hold 9.65 electrons. These counts move charge from anions to cations, so they compare only between sites with like neighbours, and to about 0.03 electron.", "The isomer shift is against a source in Pt, from the density at the nucleus by a straight line that is fitted to the measured shifts of 12 sites. It misses those by nearly a fifth of their range, so the shift isn't given as a value."]}, "run_times": {"this_property": ["r²SCAN single point with electric field gradients, 2 runs (13 atoms, 800 eV cutoff): 28 s (7×7×7 k-mesh) and 45 s (9×9×9 k-mesh) on 4 vCPUs (AMD EPYC).", "r²SCAN single point (13 atoms, 7×7×7 k-mesh): 26 s on 4 vCPUs (Intel Xeon).", "Together these used 6.6 vCPU-minutes."]}}